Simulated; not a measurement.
{"formula": "TiIr3Ga2", "space_group": "P4/mmm", "property": "Bader charges", "method": {"name": "r²SCAN, with Bader's analysis of the density", "program": "our DFT code", "known_error": "In our tests on over 100 crystals, our DFT code's and VASP's mean charges of an element differed by 0.01 e in the median, and by about 0.3 e at most, in perchlorates, where our DFT code's match a calculation with all the electrons."}, "notes": ["Sites are numbered by element in the order of the structure's list, and are given only where an element's atoms differ by 0.05 e or more.", "A Bader charge is not an oxidation state: in a salt it's usually smaller, and in an alloy it also counts how the atoms share the space.", "Our own script averages the atoms' charges, and gives any maximum of the density on a bond between two like atoms of a non-metal or metalloid to those atoms.", "Electrons between the atoms, as in an electride, count as an atom's unless the density has a maximum there.", "The values leave out spin–orbit coupling."], "values": {"mean_charges_e": {"Ti": 1.58, "Ir": -1.1, "Ga": 0.85}, "charges_of_unlike_sites_e": {"Ir1": -0.9, "Ir2": -1.19}, "mean_basin_volumes_Å3": {"Ti": 9.0, "Ir": 18.9, "Ga": 9.8}}, "structure": {"cell": {"a": 2.926, "c": 9.941}, "sites": [["Ti", "1a", 0, 0, 0], ["Ir", "1d", 0.5, 0.5, 0.5], ["Ir", "2h", 0.5, 0.5, 0.1779], ["Ga", "2g", 0, 0, 0.3384]], "relaxed_in": "r²SCAN", "starting_structure": "a calculated one from the Alexandria database"}, "ground_state": {"method": "r²SCAN", "program": "our DFT code", "energy_above_hull_meV_per_atom": 82, "magnetic_order": "none"}, "run_times": {"this_property": ["Our DFT code, r²SCAN single point with Bader charges (6 atoms, 1,014 k-points): 17 s on 4 vCPUs (AMD EPYC)."]}}